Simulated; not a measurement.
{"film": "amorphous Ta₂O₅", "guest": "Bi", "method": "Plane-wave PAW DFT in our DFT code, at Γ, in fixed periodic cells with one added atom of the guest. Many starts were proposed by a learned potential, and r²SCAN found every structure here, with a cutoff of 330 eV, coarse grids and a held total spin. Energies are single points at those structures, with a free spin and the program's search for lower electronic states, in r²SCAN, r²SCAN+rVV10 and PBEsol at 570 eV, and in HSE06 and DD-PBE0 at 510 eV. (The cutoffs are smooth, and the program's warnings quote their upper ends, 10% higher.) Another method may prefer another site, spin or path than r²SCAN's. DD-PBE0 is PBE0 with 1/ε∞ of exact exchange, here 0.23. A full shell with a wide gap was tested for a magnetic state only in r²SCAN. There is no spin–orbit coupling, and no thermal or zero-point term. A cell's highest filled and lowest empty Kohn–Sham levels are given where they lie at the guest, shifted for its images, which can put them outside the gap.", "cells": "The film is modelled by 6 periodic cells, with no surface, which were chosen from 8 for a low energy and a wide gap. First the learned potential PET-MAD-S 1.6 quenched them from the melt at a median rate of about 70 K/ps, with springs to keep hot anions from pairing. r²SCAN, in an earlier build of our DFT code, then aged each by keeping whichever of over 100 local disturbances lowered it, and r²SCAN+rVV10 relaxed it to zero stress. This record uses 3 of them.", "check_against_measurements": "We found no measured energy of solution or charge level to check these against. Ten ions' bonds in silica, two silicate glasses and As₂Se₃ were a mean of 3.7% from those in X-ray absorption, and mostly too long, which missed our mark of 3%. The measured ions have compensating charges nearby, which these lack, and six are in a glass of another composition.", "known_errors": "Cells scatter by a median 0.14 eV, and in 10 trials another seed's first search moved the stablest energy by a mean of 0.15 eV (each about 6% of a typical one), and at worst by 0.65 eV. In cells four times as large, 9 energies at charge +1 moved by a mean of 0.02 eV (about 1%), 16 at +2 by 0.10 eV (2%), and 10 at higher charges by 0.25 eV (5%), and at worst by 0.53 eV. About a tenth of charged sites have a potential that is centred away from the guest, and can be further off. VASP's r²SCAN, at the same structures, differed from 21 energies of solution by a mean of 0.04 eV (1.5%). A search twice as hard found a site over 0.1 eV lower for 16 of 81 charges, and ended that much higher for 3. Real films have rarer and deeper sites, and other defects, than a few small cells do, and their density may differ.", "film_alone": {"atoms_in_a_cell": {"O": 75, "Ta": 30}, "density_g_per_cm3": 7.82, "r²SCAN_permittivity_at_Γ_as_a_median_of_three_cells": {"static": 22.33, "optical": 4.35}, "gap_at_Γ_eV": {"r²SCAN": 3.74, "r²SCAN+rVV10": 3.73, "PBEsol": 3.27, "HSE06": 4.81, "DD-PBE0": 5.39}}, "definitions": "An energy of solution is that of moving one atom from its own crystal (rhombohedral Bi, relaxed in each semilocal method on a dense mesh), or from the vacuum, to the lowest site found in a cell. Any electrons go to or from the middle of that method's gap. A real contact sets another Fermi level, and each eV higher adds the charge × 1 eV, so a negative energy needn't mean that the metal dissolves. A charge is the whole cell's, and needn't be the guest's oxidation state. Its images are corrected by Kumagai and Oba's scheme. Charges from −1 to +5 were tried. A learned potential relaxed over 100 starts in a cell, in its voids and its bonds, and at each charge r²SCAN relaxed the lowest few and some others. In cell 1 r²SCAN also started from low sites found there for Ir, Sn and Ba. In cell 2 r²SCAN also started from low sites found there for In, Ru and Nb. In cell 3 r²SCAN also started from low sites found there for Sc, Ca and Ru. The guest replaces no atom, so a slow reaction with the film could end lower. A charge has values only if r²SCAN leaves no loose electron, hole or spin in the film in at least half of the cells, though the film's own bonds may take up or give a pair of electrons. A level under 0 or over the gap lies in a band. Two of the film's atoms count as bonded up to 0.33 Å over their covalent radii's sum, unless both are Si, Ge, B or P and they share two or more N, O or C neighbours. A bond is listed as broken or made only if their distance also changes by over 0.5 Å, and a metal's contacts with metals, Si or Ge aren't listed.", "stablest_charge_at_mid-gap": {"r²SCAN": "+3", "r²SCAN+rVV10": "+3", "PBEsol": "+3", "HSE06": "+3", "DD-PBE0": "+3"}, "its_mean_energy_of_solution_eV": {"from_its_crystal": {"r²SCAN": -1.05, "r²SCAN+rVV10": -1.35, "PBEsol": -1.1}, "from_the_free_atom": {"r²SCAN": -3.33, "r²SCAN+rVV10": -3.9, "PBEsol": -4.0, "HSE06": -3.7, "DD-PBE0": -3.69}}, "references'_moments_μB": {"the_free_atom": 3.0}, "mean_charge_levels_over_the_valence_edge_eV": {"r²SCAN": {"+3/+1": 2.98, "+1/−1": 3.19}, "r²SCAN+rVV10": {"+3/+1": 2.96, "+1/−1": 3.17}, "PBEsol": {"+3/+1": 2.7, "+1/−1": 2.88}, "HSE06": {"+3/+1": 3.74, "+1/−1": 3.98}, "DD-PBE0": {"+3/+1": 4.02, "+1/−1": 4.25}}, "methods_agree_on": {"the_stablest_charge": true, "the_sign_from_its_crystal": true, "the_sign_from_the_free_atom": true}, "by_charge": {"−1": {"mean_from_its_crystal_eV": {"r²SCAN": 3.8, "r²SCAN+rVV10": 3.44, "PBEsol": 3.52}, "mean_from_the_free_atom_eV": {"r²SCAN": 1.52, "r²SCAN+rVV10": 0.9, "PBEsol": 0.61, "HSE06": 2.12, "DD-PBE0": 2.07}, "r²SCAN_lowest_sites": {"cell 1": {"from_its_crystal_eV": 3.68, "charge_correction_in_that_eV": 0.03, "film's_bonds_changed": {"broken": {"Ta–O": 4}, "made": {"Ta–O": 5}}, "neighbours_Å": "O 2.36, O 2.47, O 2.74, Ta 2.97", "guest's_Bader_charge_e": 0.49, "cell's_moment_μB": 0, "highest_filled_level": {"over_the_film's_valence_edge_eV": 2.79, "share_on_the_guest": 0.34}, "atoms_within_3.6_Å_of_the_guest_xyz": "O -2.16 -0.32 -0.91; O 1.36 1.87 0.86; O 2.23 -0.06 -1.59; Ta -1.35 0.96 -2.36; Ta -0.48 2.90 0.39; O -1.20 -2.87 -0.56; O -1.35 2.11 1.98; O -0.37 2.68 -1.72; O 2.92 -1.77 0.58; Ta -2.99 -1.80 -0.15; O 0.18 0.14 -3.56"}, "cell 2": {"from_its_crystal_eV": 3.65, "charge_correction_in_that_eV": 0.07, "film's_bonds_changed": {"broken": {"Ta–O": 3}, "made": {"Ta–O": 4}}, "neighbours_Å": "O 2.32, Ta 3.15", "guest's_Bader_charge_e": 0.54, "cell's_moment_μB": 0, "atoms_within_3.6_Å_of_the_guest_xyz": "O -1.95 0.03 1.25; O -2.00 1.79 -0.83; Ta -1.87 -1.95 0.86; O 1.15 -0.43 -2.60; O 2.84 -0.43 -0.64; O 0.11 -2.96 0.40; Ta 1.00 -2.13 2.10; O 0.18 3.13 -0.35; O 2.65 1.72 0.70; O 1.07 1.13 3.06; O -1.05 -1.84 2.74; O -3.20 -0.56 -1.20"}, "cell 3": {"from_its_crystal_eV": 4.08, "charge_correction_in_that_eV": 0.06, "film's_bonds_changed": "none", "neighbours_Å": "O 2.38, O 2.47, Ta 2.76, Ta 3.41", "guest's_Bader_charge_e": 0.24, "cell's_moment_μB": 0, "highest_filled_level": {"over_the_film's_valence_edge_eV": 2.89, "share_on_the_guest": 0.43}, "atoms_within_3.6_Å_of_the_guest_xyz": "O 0.05 -2.23 -0.81; O 1.35 1.80 1.01; Ta 2.17 -0.25 1.69; O 1.98 -2.01 0.97; O -2.37 -0.54 -1.87; O -2.92 1.11 0.35; O -0.81 2.97 -0.71; O -1.13 2.14 2.19; Ta 0.22 3.20 0.85; Ta -1.30 -2.02 -2.40; Ta -0.72 0.45 3.31; O 1.15 0.56 3.24; O 0.16 -1.18 -3.31"}}}, "0": {"mean_from_its_crystal_eV": {"r²SCAN": 2.7, "r²SCAN+rVV10": 2.36, "PBEsol": 2.63}, "mean_from_the_free_atom_eV": {"r²SCAN": 0.42, "r²SCAN+rVV10": -0.18, "PBEsol": -0.27, "HSE06": 0.77, "DD-PBE0": 0.74}, "r²SCAN_lowest_sites": {"cell 1": {"from_its_crystal_eV": 2.71, "film's_bonds_changed": "none", "neighbours_Å": "O 2.39, Ta 2.92", "guest's_Bader_charge_e": 0.69, "cell's_moment_μB": 1.0, "guest's_Hirshfeld_moment_μB": 0.69, "highest_filled_level": {"over_the_film's_valence_edge_eV": 2.94, "share_on_the_guest": 0.57}, "atoms_within_3.6_Å_of_the_guest_xyz": "O -0.96 -1.85 -1.16; O 1.13 2.53 0.11; O 0.37 1.16 2.49; Ta -2.73 -0.63 -0.83; O 3.02 -0.77 -0.31; O -1.39 2.62 1.06; O 1.63 -1.65 -2.23; O -2.40 0.76 -2.02; O 1.76 -1.34 2.41; O -2.60 -1.93 0.70; O -0.24 -2.73 1.87; O -0.53 2.67 -1.94; O -2.47 0.60 2.36; Ta -1.30 -3.27 0.43"}, "cell 2": {"from_its_crystal_eV": 2.56, "film's_bonds_changed": {"broken": {"Ta–O": 2}, "made": {"Ta–O": 1}}, "neighbours_Å": "O 2.23, O 2.28, O 2.69, O 2.69", "guest's_Bader_charge_e": 1.12, "cell's_moment_μB": 1.0, "guest's_Hirshfeld_moment_μB": 0.02, "atoms_within_3.6_Å_of_the_guest_xyz": "O -2.07 0.83 0.03; O 0.03 2.26 0.35; O 2.29 0.95 1.02; O 1.01 -1.72 -1.80; Ta 0.11 -0.50 -3.00; O -1.55 -1.56 -2.12; O -0.05 -2.56 1.68; O 2.81 -1.25 0.06; O -2.14 -0.96 2.33; Ta -1.75 2.93 -0.20; Ta 1.92 2.88 0.78"}, "cell 3": {"from_its_crystal_eV": 2.84, "film's_bonds_changed": "none", "neighbours_Å": "O 2.33, O 2.44, Ta 2.88", "guest's_Bader_charge_e": 0.61, "cell's_moment_μB": 1.0, "guest's_Hirshfeld_moment_μB": 0.62, "highest_filled_level": {"over_the_film's_valence_edge_eV": 2.26, "share_on_the_guest": 0.39}, "lowest_empty_level": {"over_the_film's_valence_edge_eV": 3.35, "share_on_the_guest": 0.39}, "atoms_within_3.6_Å_of_the_guest_xyz": "O -0.02 -2.24 -0.63; O 1.32 1.71 1.13; Ta 2.10 -0.30 1.94; O -2.40 -0.62 -1.61; O 1.89 -2.00 1.16; O -0.87 2.92 -0.45; O -2.96 1.03 0.57; Ta 0.18 3.14 1.08; O -1.17 2.04 2.37; O 0.07 -1.25 -3.13; Ta -1.40 -2.11 -2.24; O 1.01 0.54 3.38; O 3.54 0.17 0.63"}}}, "+1": {"mean_from_its_crystal_eV": {"r²SCAN": 1.16, "r²SCAN+rVV10": 0.84, "PBEsol": 1.02}, "mean_from_the_free_atom_eV": {"r²SCAN": -1.12, "r²SCAN+rVV10": -1.71, "PBEsol": -1.88, "HSE06": -1.03, "DD-PBE0": -1.05}, "r²SCAN_lowest_sites": {"cell 1": {"from_its_crystal_eV": 1.16, "charge_correction_in_that_eV": 0.07, "film's_bonds_changed": "none", "neighbours_Å": "O 2.21, O 2.33, O 2.49", "guest's_Bader_charge_e": 1.11, "cell's_moment_μB": 0, "highest_filled_level": {"over_the_film's_valence_edge_eV": 2.53, "share_on_the_guest": 0.43}, "atoms_within_3.6_Å_of_the_guest_xyz": "O -1.09 1.34 -1.39; O -1.16 0.31 2.00; O 1.97 -0.76 -1.32; O 0.43 -1.89 1.96; O 2.61 0.41 1.15; Ta 0.04 2.92 -0.67; O -1.19 2.76 0.92; O 1.87 2.59 -0.65; O -3.28 0.68 0.44; O -0.08 -1.99 -2.79; Ta -1.23 -1.50 2.83; O -2.57 -0.72 -2.21; Ta -3.04 1.00 -1.39"}, "cell 2": {"from_its_crystal_eV": 0.97, "charge_correction_in_that_eV": 0.05, "film's_bonds_changed": {"broken": {"Ta–O": 1}, "made": {"Ta–O": 1}}, "neighbours_Å": "O 2.21, O 2.31, O 2.47, O 2.62", "guest's_Bader_charge_e": 1.29, "cell's_moment_μB": 0, "atoms_within_3.6_Å_of_the_guest_xyz": "O -1.63 1.38 -0.58; O -1.54 -0.33 1.69; O 0.44 -2.17 1.09; O 1.37 -0.60 -2.15; Ta -1.64 -2.19 1.04; O 0.51 2.89 -0.34; O -2.94 -1.05 -0.39; O 2.89 1.51 0.60; O -1.18 -0.97 -2.97; O 3.26 -0.70 -0.44; O 1.35 0.87 3.00; O -1.19 2.21 2.39; O -1.33 -3.22 -0.64"}, "cell 3": {"from_its_crystal_eV": 1.34, "charge_correction_in_that_eV": 0.05, "film's_bonds_changed": {"broken": {"Ta–O": 1}}, "neighbours_Å": "O 2.31, O 2.32, O 2.36, O 2.70", "guest's_Bader_charge_e": 0.99, "cell's_moment_μB": 0, "highest_filled_level": {"over_the_film's_valence_edge_eV": 1.98, "share_on_the_guest": 0.47}, "atoms_within_3.6_Å_of_the_guest_xyz": "O -1.85 0.97 -0.98; O 1.28 -1.91 -0.24; O 0.75 1.51 1.65; O -1.14 -1.52 -1.92; O 1.28 -1.54 2.35; Ta 2.60 -0.92 -1.39; O -0.29 1.58 -2.78; O -2.58 1.21 1.56; Ta -1.01 1.68 2.61; O 3.52 -0.36 0.14; Ta 0.33 -3.08 -1.76; Ta 0.86 -3.15 1.47; Ta -3.56 0.49 0.02; O 2.53 0.61 -2.49; O -0.94 0.00 3.47"}}}, "+2": {"mean_from_its_crystal_eV": {"r²SCAN": 0.25, "r²SCAN+rVV10": -0.07, "PBEsol": 0.26}, "mean_from_the_free_atom_eV": {"r²SCAN": -2.03, "r²SCAN+rVV10": -2.61, "PBEsol": -2.64, "HSE06": -2.12, "DD-PBE0": -2.13}, "r²SCAN_lowest_sites": {"cell 1": {"from_its_crystal_eV": 0.17, "charge_correction_in_that_eV": 0.26, "film's_bonds_changed": "none", "neighbours_Å": "O 2.42, O 2.42, O 2.46, O 2.59, O 2.67", "guest's_Bader_charge_e": 1.54, "cell's_moment_μB": 1.0, "guest's_Hirshfeld_moment_μB": 0.61, "highest_filled_level": {"over_the_film's_valence_edge_eV": 2.45, "share_on_the_guest": 0.53}, "atoms_within_3.6_Å_of_the_guest_xyz": "O 0.64 2.19 0.82; O 2.25 -0.74 0.50; O 1.01 -1.80 -1.34; O -1.54 -2.05 -0.40; O 1.83 0.81 -1.77; O -2.53 0.35 -1.01; O -1.03 2.42 -1.18; Ta 2.78 -1.01 -1.68; O -0.14 0.95 3.30; O -1.91 2.34 1.77; O -0.38 0.72 -3.44; Ta -3.39 -1.10 -0.18; Ta -0.44 -3.02 -1.88"}, "cell 2": {"from_its_crystal_eV": 0.02, "charge_correction_in_that_eV": 0.23, "film's_bonds_changed": {"broken": {"Ta–O": 1}, "made": {"Ta–O": 2}}, "neighbours_Å": "O 2.24, O 2.30, O 2.33, O 2.36, O 2.42, O 2.62, O 2.70", "guest's_Bader_charge_e": 2.1, "cell's_moment_μB": 1.0, "guest's_Hirshfeld_moment_μB": 0.01, "atoms_within_3.6_Å_of_the_guest_xyz": "O 1.03 -0.12 1.99; O -1.09 1.24 1.60; O 0.21 2.17 -0.82; O -1.96 0.79 -1.05; O -1.90 -1.14 0.97; O 2.48 0.84 -0.16; O 0.29 -2.64 0.49; O 1.28 -1.25 -2.62; O 1.37 2.45 1.59; Ta 0.21 1.56 3.06; Ta 2.06 2.80 -0.36; Ta -2.70 0.11 2.28; Ta -1.57 2.88 -1.34; Ta -1.78 -3.06 0.56"}, "cell 3": {"from_its_crystal_eV": 0.56, "charge_correction_in_that_eV": 0.24, "film's_bonds_changed": "none", "neighbours_Å": "O 2.24, O 2.26, O 2.57, O 2.69", "guest's_Bader_charge_e": 1.44, "cell's_moment_μB": 1.0, "guest's_Hirshfeld_moment_μB": 0.69, "highest_filled_level": {"over_the_film's_valence_edge_eV": 1.64, "share_on_the_guest": 0.61}, "lowest_empty_level": {"over_the_film's_valence_edge_eV": 3.13, "share_on_the_guest": 0.46}, "atoms_within_3.6_Å_of_the_guest_xyz": "O 0.34 -2.14 -0.53; O -1.77 -0.56 -1.29; O 1.65 1.49 1.29; O 1.80 -1.47 1.36; O -0.46 2.80 -0.14; O -2.52 1.05 0.79; Ta -1.03 -2.18 -2.15; O 0.45 -1.27 -3.00; Ta 0.63 3.06 1.33; O -0.75 2.05 2.63; Ta 2.60 -0.08 2.28; O -0.18 2.25 -2.75"}}}, "+3": {"mean_from_its_crystal_eV": {"r²SCAN": -1.05, "r²SCAN+rVV10": -1.35, "PBEsol": -1.1}, "mean_from_the_free_atom_eV": {"r²SCAN": -3.33, "r²SCAN+rVV10": -3.9, "PBEsol": -4.0, "HSE06": -3.7, "DD-PBE0": -3.69}, "r²SCAN_lowest_sites": {"cell 1": {"from_its_crystal_eV": -1.14, "charge_correction_in_that_eV": 0.62, "film's_bonds_changed": {"broken": {"Ta–O": 4}, "made": {"Ta–O": 4}}, "neighbours_Å": "O 2.12, O 2.16, O 2.38, O 2.42", "guest's_Bader_charge_e": 2.05, "cell's_moment_μB": 0, "atoms_within_3.6_Å_of_the_guest_xyz": "O 1.34 0.29 -1.62; O 0.54 1.90 0.86; O 2.03 -1.13 0.51; O -1.12 1.83 -1.12; O 0.85 -2.31 -1.36; O -2.67 -0.08 -1.09; O -1.80 -2.48 -0.51; Ta 2.56 -1.46 -1.69; Ta -1.32 3.11 0.41; O -2.12 2.11 1.75; O 2.07 0.56 2.73"}, "cell 2": {"from_its_crystal_eV": -1.26, "charge_correction_in_that_eV": 0.47, "film's_bonds_changed": {"broken": {"Ta–O": 1}, "made": {"Ta–O": 2}}, "neighbours_Å": "O 2.23, O 2.30, O 2.33, O 2.34, O 2.40, O 2.62", "guest's_Bader_charge_e": 2.1, "cell's_moment_μB": 0, "atoms_within_3.6_Å_of_the_guest_xyz": "O 1.05 -0.07 1.97; O -1.06 1.31 1.57; O -1.88 0.85 -1.09; O -1.86 -1.07 0.92; O 0.31 2.22 -0.85; O 0.31 -2.56 0.44; O 2.64 0.87 -0.09; O 1.29 -1.23 -2.67; O 1.42 2.51 1.58; Ta 0.23 1.62 3.04; Ta 2.14 2.73 -0.32; Ta -2.66 0.17 2.28; Ta -1.77 -3.00 0.54; Ta -1.52 2.91 -1.36"}, "cell 3": {"from_its_crystal_eV": -0.77, "charge_correction_in_that_eV": 0.52, "film's_bonds_changed": {"broken": {"Ta–O": 1}, "made": {"Ta–O": 1}}, "neighbours_Å": "O 2.19, O 2.26, O 2.32, O 2.40, O 2.62, O 2.63, O 2.69, O 2.73", "guest's_Bader_charge_e": 2.06, "cell's_moment_μB": 0, "highest_filled_level": {"over_the_film's_valence_edge_eV": -0.34, "share_on_the_guest": 0.09}, "atoms_within_3.6_Å_of_the_guest_xyz": "O -0.99 1.36 1.40; O 1.28 1.60 -0.96; O -0.99 -1.54 -1.43; O -1.28 1.11 -1.70; O 2.57 -0.49 0.14; O -0.32 -1.19 2.32; O -2.38 -0.99 0.76; O 1.69 1.27 1.74; O 1.00 -0.39 -2.86; Ta -2.13 0.04 2.40; Ta 0.43 1.69 -2.70; O 1.10 -3.15 0.88; Ta 3.09 1.56 0.35; Ta 0.38 2.07 2.80; Ta 2.68 -2.31 0.09; Ta 0.06 -2.14 -2.88"}}}}, "charges_with_no_value": {"+4": "In r²SCAN a hole lies in the film, or in a new bond between its anions, in most or all of the cells.", "+5": "In r²SCAN a hole lies in the film, or in a new bond between its anions, in most or all of the cells."}, "doubts": ["Some of these results are doubtful; see the notes after them."], "notes_on_the_results": {"doubts": ["At charge −1 in cell 1, the charge may only just stay at the guest, as it didn't in the search's first look, which can have been at another site.", "At charge −1 in cell 1, the film ends 0.19 eV lower in r²SCAN once the guest is taken out again, and that gain isn't counted.", "At charge 0 in cell 2, in r²SCAN, r²SCAN+rVV10, PBEsol, HSE06 and DD-PBE0, an electron lies in the film, away from the guest.", "At charge +2 in cell 2, in r²SCAN, r²SCAN+rVV10, PBEsol, HSE06 and DD-PBE0, an electron lies in the film, away from the guest.", "At charge +3 in cell 1, the film ends 0.21 eV lower in r²SCAN once the guest is taken out again, and that gain isn't counted."]}, "run_times": ["the guest's starting places, by geometry alone, 3 runs: 5 to 6 s each on 4 vCPUs (AMD EPYC 9755).", "relaxations with a learned potential, and not DFT, 42 runs (106 atoms): 3 to 24 s each on one shared H100.", "relaxations at each charge, in r²SCAN at the searches' cutoff, in our DFT code, 3 runs (106 atoms): 140 to 209 s each on one H100.", "relaxations at each charge, in r²SCAN at the searches' cutoff, in our DFT code, 15 runs (106 atoms): 163 to 2,319 s each on 4 vCPUs (AMD EPYC 9755).", "relaxations of the film with the guest taken out, in r²SCAN at the searches' cutoff, in our DFT code, 8 runs (105 atoms): 126 to 994 s each on 4 vCPUs (AMD EPYC 9755).", "single points in r²SCAN, with the search for lower states, in our DFT code, 8 runs (105 atoms): 116 to 225 s each on 8 vCPUs (AMD EPYC 9755).", "single points in r²SCAN, then r²SCAN+rVV10, then PBEsol, with the search for lower states, in our DFT code, 18 runs (105 to 106 atoms): 105 to 813 s each on 8 vCPUs (AMD EPYC, AMD EPYC 9755).", "single points in HSE06, then DD-PBE0, with the search for lower states, in our DFT code, 3 runs (105 atoms): 15 to 18 s each on one H200.", "single points in HSE06, then DD-PBE0, with the search for lower states, in our DFT code, 15 runs (106 atoms): 19 to 74 s each on one H100.", "the free atom in r²SCAN, in our DFT code (1 atoms): 50 s on 8 vCPUs (AMD EPYC).", "the free atom in r²SCAN+rVV10, in our DFT code (1 atoms): 84 s on 8 vCPUs (AMD EPYC).", "the free atom in PBEsol, in our DFT code (1 atoms): 26 s on 8 vCPUs (AMD EPYC).", "the free atom in HSE06, in our DFT code (1 atoms): 40 s on 8 vCPUs (AMD EPYC).", "the free atom in DD-PBE0, in our DFT code (1 atoms): 44 s on 8 vCPUs (AMD EPYC 9755).", "the guest's own crystal, relaxed in r²SCAN, in our DFT code (2 atoms): 26 s on 8 vCPUs (AMD EPYC).", "the guest's own crystal, relaxed in r²SCAN+rVV10, in our DFT code (2 atoms): 35 s on 8 vCPUs (AMD EPYC).", "the guest's own crystal, relaxed in PBEsol, in our DFT code (2 atoms): 16 s on 8 vCPUs (AMD EPYC)."]}